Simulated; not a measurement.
{"property": "core-level binding energies and their shifts (XPS)", "surface": "β-Si₃N₄(0001) with 6.0 NH₂ and 6.0 NH per nm²", "species": "AlMe3 (trimethylaluminium), adsorbed whole. Its Al is bonded to 1 N of the surface.", "structure_from": "r²SCAN+rVV10 in our DFT code relaxed it, after a search with a learned potential. It's the lowest structure found in which the adsorbate stays whole, and its reactions, which may lead lower, weren't searched for. In that functional it lies at -1.48 eV from the clean slab and the free adsorbate.", "series": ["Core levels after adsorption of the methylaluminium chlorides on β-Si₃N₄(0001) with 6.0 NH₂ and 6.0 NH per nm², changing the number of Cl", "Core levels after adsorption of compounds of Al on β-Si₃N₄(0001) with 6.0 NH₂ and 6.0 NH per nm², changing the ligands", "Core levels after adsorption of the compounds MMe3 on β-Si₃N₄(0001) with 6.0 NH₂ and 6.0 NH per nm², changing the central atom M", "Core levels after adsorption of AlMe3 on NHx-ended nitrides, changing the nitride", "Core levels after adsorption of AlMe3 on NHx-ended silicon nitride, changing its form and face", "Core levels after adsorption of AlMe3 on the metals, nitrides and oxides that meet in selective deposition, changing the surface", "Core levels after adsorption of AlMe3 on β-Si₃N₄(0001), changing how the surface is ended"], "slab": "The slab was cut from the bulk crystal, with five atomic planes. Its lowest layers are held at the bulk's places, and their cut bonds are capped with H. Its top was annealed with the learned potential PET-MAD-S 1.6, and r²SCAN+rVV10 then chose among several forms. Here its cell has 45 Si, 69 N, 54 H, Al and 3 C in all, on 1.50 nm², which makes 0.67 of the added species per nm². The crystal's own narrow channels run straight through the slab, to its held back.", "definition": "A binding energy is the energy that takes one electron out of that atom's core shell, with the other electrons relaxed and the nuclei held, as in the main line of an X-ray photoelectron spectrum (XPS). It counts from the clean face's vacuum level, with the substrate's own lines held where they are on the clean face, as spectra are aligned in practice. A measured spectrum counts from the sample's Fermi level, and so lies several eV lower, so it's the distances between the lines here, the substrate's included, that compare with one. A shift is this line less the other, so that a positive one is a higher binding energy. Its initial-state part is the change in the depth of the shell's Kohn–Sham level without a hole, and its final-state part is the rest, which is negative where the hole is better screened. Satellites, multiplets and vibrations are left out.", "method": "Plane-wave PAW DFT in VASP 6.6.1, in r²SCAN, HSE06 and PBEsol, all on that one structure, with a cutoff of 450 eV, real-space projectors, Gaussian smearing of 0.05 eV, the Γ point, and the Coulomb kernel cut off across the vacuum. The PAW files are Si_GW, N_GW, H, Al_GW and C. Each energy is the difference of two self-consistent total energies, with and without the hole (ΔSCF). The hole is spherical and has no spin, and the rest of the core is frozen. The runs have no spin. The electron leaves the slab. Our own classical correction turns the thin slab, with a hole in every cell, into a thick solid with one hole. It treats the hole as a charge in a layered dielectric (after Komsa and Pasquarello, Phys. Rev. Lett. 110, 095505, 2013), whose permittivity is the slab's own answer to a field in r²SCAN. With a hole the bands' fillings are held, with few or no empty bands, so VASP's warnings of too few bands and of their order are expected. The energy is minimised until a step gains under 3 meV, or for at most 16 steps (twice, if those still gain over 30), in PBEsol from the ground state's orbitals, and then in each other functional from the last one's. That aims at the state which grows out of the ground state, though where the hole pulls an empty level down, electrons can drift into it. Charges are Bader's, from critic2, and count the hole's own. They're only a rough guide to a shift, since a hole makes its atom's basin swell, and the border between two atoms of one element moves easily. So a species' gain of Bader electrons overstates what the hole draws from the slab, most of all where its atom is bonded to the surface. A bond here is a distance within about 0.4 Å of the sum of two covalent radii.", "scale": "The calculation gives only differences, so each functional is made to match one measured line of each element, which no shift depends on: Al 2p3/2 at 72.7 eV from the Fermi level in aluminium (as given by Preobrajenski et al., 2021), with HSE06 made to match r²SCAN on AlCl3 gas instead; C 1s at 290.84 eV in CH4 gas (as given by Wang and Chong, 2025); N 1s at 405.52 eV in NH3 gas (as given by Jana and Herbert, 2023); Si 2p3/2 at 107.1 eV in SiH4 gas (our estimate from the 107.3 eV that Ozaki et al., 2016 give for Si 2p, which we take for the doublet's centre). ", "known_errors": "Our lab check was on OH, water and small molecules on oxides, half of them on TiO₂. r²SCAN missed 14 measured shifts between two lines of one element in one sample by 0.30 eV on average, or 11% of their mean size (HSE06 by 0.31 eV and PBEsol by 0.29 eV), and by 1.1 at most, and had the right sign in 14 of the 14 of 0.2 eV or more. It missed 4 distances between lines of unlike elements by 0.34 eV on average, or 0.16% (HSE06 by 0.26 eV and PBEsol by 0.53 eV), and by 0.5 at most. That met our own marks. It had no case like this one, with such a species on this sort of substrate, so these values' errors may be larger. The scale of Al is set in a metallic crystal, and carries over to other materials less well. On such scales r²SCAN's binding energies of gases were off from measurements by -0.1 to +0.1 eV for Sn, -1.2 to -0.3 eV for Ti, -1.1 to -0.3 eV for Cr, +0.3 to +0.4 eV for Fe and +0.2 to +0.9 eV for Co (at most 0.3%), and no other element was tested. A distance between such a line and another element's has that error too, and shifts between like compounds should be surer. On the molecules by which we chose the PAW files, r²SCAN's shifts differed on average from those of all-electron PySCF, whose whole core relaxes, by 0.15 eV for Al (6%; 6 molecules; 0.09 eV in the final-state part alone), 0.05 eV for C (1%; 10 molecules; 0.03 eV in the final-state part alone), 0.04 eV for N (1%; 8 molecules; 0.02 eV in the final-state part alone) and 0.18 eV for Si (7%; 6 molecules; 0.11 eV in the final-state part alone). In tests on a few insulators and semiconductors, a line moved by 0.03 eV on average and 0.16 at most with the holes twice as far apart, at the same coverage (21 holes, in PBEsol); by 0.03 eV on average and 0.10 at most with a thicker slab (9 holes, in PBEsol); by 0.01 eV on average and 0.08 at most with a finer k-mesh (15 holes, in PBEsol); by 0.03 eV on average and 0.13 at most with a cutoff of 600 eV and exact projectors (9 holes, in r²SCAN). Between our thin slabs of one compound, the distance of the substrate's own lines from each other varies by up to about 0.4 eV (0.7 in SrTiO₃). No shift of a surface species from a free molecule was checked against measurements, and such a one also has the error of the face's vacuum level. The lines are for this coverage, and include the field of the species in the other cells. In three PBEsol tests outside metals, a quarter of the coverage moved a line by 0.14 to 0.37 eV, or 14 to 27% of the species' change to the vacuum level. A line also depends on its structure: bonds 0.02 Å shorter moved one molecule's Hf 4f by 0.22 eV.", "substrate": {"about": "Its own lines are of a hole on one atom near the clean slab's middle, which is only 4 Å under its outermost atoms, moved by their initial-state shifts to the mean of that element's atoms there.", "binding_energy_eV": {"Si 2p3/2": {"r²SCAN": 104.67, "HSE06": 104.68, "PBEsol": 104.55}, "N 1s": {"r²SCAN": 400.42, "HSE06": 400.44, "PBEsol": 400.55}}, "standard_deviation_of_those_atoms'_levels_in_r²SCAN_eV": {"Si": 0.05, "N": 0.1}, "electronic_permittivity_in_the_slab's_middle_in_r²SCAN": 4.0, "change_of_the_vacuum_level_from_the_clean_face's_in_r²SCAN_eV": 1.02}, "lines": [{"line": "Al 2p3/2", "atom": "Al1", "which_is": "Al in AlMe3, bonded to 3 C, and to N of the surface", "atoms_like_it_with_itself": 1, "bond_lengths_ang": {"C": [1.98, 1.99, 1.99], "surface N": [2.03]}, "height_over_the_clean_face's_outermost_heavy_atom_ang": 2.0, "binding_energy_eV": {"r²SCAN": 76.01, "HSE06": 75.93, "PBEsol": 75.93}, "shifts": [{"from": "free AlMe3's Al bonded to 3 C", "eV": {"r²SCAN": -3.33, "HSE06": -3.37, "PBEsol": -3.39}, "initial-state_part_in_r²SCAN_eV": -2.07, "final-state_part_in_r²SCAN_eV": -1.26}], "in_r²SCAN": {"bader_charge_without_and_with_the_hole_e": [2.31, 2.4], "species'_gain_of_bader_electrons_with_the_hole": 0.17, "correction_for_the_hole's_images_already_included_eV": 2.41}}, {"line": "C 1s", "atom": "C2", "which_is": "C in AlMe3, bonded to 3 H and Al", "atoms_like_it_with_itself": 3, "bond_lengths_ang": {"H": [1.09, 1.1, 1.1], "Al": [1.98]}, "height_over_the_clean_face's_outermost_heavy_atom_ang": 2.4, "binding_energy_eV": {"r²SCAN": 286.92, "HSE06": 286.93, "PBEsol": 287.0}, "shifts": [{"from": "free AlMe3's C bonded to 3 H and Al", "eV": {"r²SCAN": -2.54, "HSE06": -2.55, "PBEsol": -2.55}, "initial-state_part_in_r²SCAN_eV": -1.53, "final-state_part_in_r²SCAN_eV": -1.01}], "in_r²SCAN": {"bader_charge_without_and_with_the_hole_e": [-0.66, -1.35], "species'_gain_of_bader_electrons_with_the_hole": 0.07, "range_of_the_like_atoms'_initial-state_shifts_from_this_one_eV": [-0.04, 0.12], "correction_for_the_hole's_images_already_included_eV": 2.46}}, {"line": "N 1s", "atom": "N3", "which_is": "surface N bonded to 2 H and Si, and to Al of the species", "atoms_like_it_with_itself": 1, "bond_lengths_ang": {"H": [1.02, 1.03], "Si": [1.78], "species Al": [2.03]}, "hydrogen_bonds": ["donated to N, 1.98 Å from the H"], "height_over_the_clean_face's_outermost_heavy_atom_ang": 0.0, "binding_energy_eV": {"r²SCAN": 402.7, "HSE06": 402.73, "PBEsol": 402.64}, "shifts": [{"from": "the substrate's own line", "eV": {"r²SCAN": 2.28, "HSE06": 2.29, "PBEsol": 2.09}, "initial-state_part_in_r²SCAN_eV": 1.52, "final-state_part_in_r²SCAN_eV": 0.76}], "in_r²SCAN": {"bader_charge_without_and_with_the_hole_e": [-1.72, -1.51], "correction_for_the_hole's_images_already_included_eV": 2.15}}], "agreement_of_the_functionals": {"shifts_whose_sign_they_agree_on": 3, "shifts_whose_sign_they_disagree_on": 0, "their_mean_span": "0.09 eV, or 3% of the shifts' mean size"}, "clean_face's_top_atoms'_binding_energies_in_r²SCAN_eV": ["N bonded to 2 H and Si, 0.0 Å deep: 402.16", "N bonded to H and 2 Si, 1.5 Å deep: 400.95", "N bonded to 3 Si, 1.2 Å deep: 400.59", "N bonded to 3 Si, 2.9 Å deep: 400.64"], "structure": {"about": "In Å, with z along the outward normal. The atoms with lines are numbered, and the rest of the species and the slab's nearest atoms follow.", "cell_ang": [[13.158, 0.0, 0.0], [-6.579, 11.395, 0.0], [0.0, 0.0, 23.0]], "atoms": ["Al1 0.00 0.00 0.00", "C2 1.27 1.46 0.43", "N3 -0.36 -0.11 -1.99", "C -1.88 0.33 0.56", "H -2.00 0.40 1.65", "H -2.56 -0.47 0.23", "H -2.27 1.26 0.14", "H 0.82 2.46 0.38", "H 2.20 1.49 -0.16", "H 1.58 1.31 1.47", "C 0.68 -1.79 0.51", "H 0.68 -1.89 1.60", "H 0.07 -2.62 0.13", "H 1.72 -1.98 0.20", "H -0.93 -0.96 -2.02", "H -1.05 0.63 -2.19", "Si 0.68 -0.18 -3.43", "H 1.54 -3.45 -1.13", "H 1.35 2.74 -1.80", "H -3.17 3.09 -1.15", "H 3.29 -0.62 -1.15", "H 1.69 4.23 -1.16", "H 2.41 1.17 -2.78", "N 1.70 -1.54 -3.26", "H -3.00 0.30 -2.84", "N 1.64 3.68 -2.01", "N -2.52 0.93 -3.49", "N 1.66 1.21 -3.47", "H -4.87 0.42 -1.16", "N -0.28 -0.11 -4.87", "N 1.59 -3.97 -2.00", "H -1.19 -2.96 -2.64", "N -2.73 3.41 -2.00", "N 3.81 -0.39 -1.99", "H -1.75 3.60 -1.85", "H -1.77 -4.51 -1.59", "N -0.64 -2.92 -3.49", "N -4.96 -0.14 -2.00"]}, "run_times": ["the ground state of a slab in VASP, in PBEsol and then r²SCAN and then HSE06, with its answer to a field (172 atoms): 1,666 s on 16 vCPUs (AMD EPYC).", "a core hole of a slab in VASP, in PBEsol and then r²SCAN and then HSE06, 3 runs (172 atoms): 650 to 916 s each on 16 vCPUs (AMD EPYC, Intel Xeon)."]}